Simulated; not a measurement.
{"formula": "C13H17ClN2O3S", "space_group": "P-1", "property": "band gap", "method": {"name": "HSE06, without phonons or spin–orbit coupling, but for the values that name the coupling", "program": "dft", "known_error": ""}, "notes": ["Coordinates of k are in the reciprocal axes of the conventional cell."], "structure": {"cell": {"a": 7.37, "b": 9.052, "c": 10.654, "alpha": 98.73, "beta": 99.39, "gamma": 100.93}, "sites": [["C", "2i", 0.0061, 0.1918, 0.0469], ["C", "2i", 0.028, 0.7143, 0.8323], ["C", "2i", 0.0564, 0.2849, 0.9465], ["C", "2i", 0.0819, 0.81, 0.7345], ["C", "2i", 0.1498, 0.7702, 0.511], ["C", "2i", 0.2792, 0.0102, 0.4371], ["C", "2i", 0.3086, 0.1697, 0.4781], ["C", "2i", 0.3296, 0.9524, 0.322], ["C", "2i", 0.3348, 0.3747, 0.6527], ["C", "2i", 0.3797, 0.2676, 0.4005], ["C", "2i", 0.4045, 0.0522, 0.2469], ["C", "2i", 0.4267, 0.2099, 0.2848], ["C", "2i", 0.4825, 0.8501, 0.1109], ["H", "2i", 0.0489, 0.651, 0.0835], ["H", "2i", 0.0412, 0.6073, 0.6061], ["H", "2i", 0.0812, 0.2135, 0.8619], ["H", "2i", 0.098, 0.3742, 0.2141], ["H", "2i", 0.1213, 0.8956, 0.9989], ["H", "2i", 0.117, 0.1312, 0.0735], ["H", "2i", 0.1405, 0.653, 0.8563], ["H", "2i", 0.1902, 0.9834, 0.6069], ["H", "2i", 0.2749, 0.4498, 0.5942], ["H", "2i", 0.2924, 0.3891, 0.7461], ["H", "2i", 0.3109, 0.8303, 0.2936], ["H", "2i", 0.3483, 0.767, 0.0946], ["H", "2i", 0.3986, 0.3901, 0.4304], ["H", "2i", 0.4206, 0.1698, 0.8075], ["H", "2i", 0.4888, 0.4019, 0.666], ["H", "2i", 0.4817, 0.286, 0.2238], ["H", "2i", 0.4581, 0.1611, 0.9758], ["O", "2i", 0.1174, 0.9502, 0.7559], ["O", "2i", 0.2625, 0.2174, 0.594], ["O", "2i", 0.4577, 0.0035, 0.1341], ["N", "2i", 0.0907, 0.7232, 0.6182], ["N", "2i", 0.2054, 0.9217, 0.5214], ["S", "2i", 0.1448, 0.6319, 0.3848], ["Cl", "2i", 0.274, 0.4296, 0.009]], "relaxed_in": "r²SCAN+rVV10", "starting_structure": "a measured one from the Crystallography Open Database"}, "values": {"band_gap_eV": 3.11, "gap_type": "indirect", "valence_top_at": "zone-boundary point k = (0.5, 0, −0.5)", "conduction_bottom_at": "Γ", "least_direct_gap_eV": 3.15, "least_direct_gap_at": "Γ", "band_gap_with_spin_orbit_eV": 3.11}, "ground_state": {"method": "r²SCAN+rVV10", "program": "dft", "energy_above_hull_meV_per_atom": 218, "band_gap_eV": 2.38, "magnetic_order": "none"}, "notes_on_the_results": {"notes": ["Spin–orbit coupling doesn't change the gap in r²SCAN on this structure, and so is taken not to change HSE06's.", "The remaining notes are on the crystal's structure and ground state.", "Its volume ends 8% smaller than in the measured structure from which it began. The calculation leaves out thermal and zero-point expansion."]}, "run_times": {"this_property": ["HSE06 single point with band energies (74 atoms, 18 k-points, bands at 6 k-points): 73 s on 32 vCPUs (AMD EPYC).", "r²SCAN single point, 2 runs (74 atoms): 6 s (18 k-points) and 18 s (60 k-points) on 16 vCPUs (AMD EPYC).", "r²SCAN single point with band energies, 2 runs (74 atoms, 18 k-points): 25 s (bands at 29 k-points) and 43 s (bands at 81 k-points) on 16 vCPUs (Intel Xeon).", "r²SCAN+SOC single point with band energies (74 atoms, 18 k-points, with a search for the band edges over many further k-points): 62 s on 16 vCPUs (Intel Xeon).", "Together these used 80 vCPU-minutes.", "Of these, the runs added for a study of the band edges with spin–orbit coupling (methods run: r²SCAN, r²SCAN+SOC) used 41 vCPU-minutes.", "A calculation may also rest on runs that weren't added for it."]}}